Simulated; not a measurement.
{"formula": "NH4Fe(HCO2)Cl2", "space_group": "C2/c", "property": "electric field gradients and quadrupole couplings", "method": {"name": "r²SCAN+U+rVV10 (U = 2.5 eV on Fe)", "program": "dft", "known_error": "In our tests on 74 crystals, none a known magnet or with a U, 83 quadrupole couplings lay typically 10% from the measured ones, but small ones can be far off, and in four salts with nearly degenerate d orbitals Fe's Mössbauer splittings were mostly 1.6 to 3 times too large."}, "notes": ["The gradients are for atoms at rest. Vzz is the tensor's principal value of largest size. A coupling is the size of eQVzz/h, for the isotope's tabulated quadrupole moment Q (Stone, IAEA, INDC(NDS)-0833, 2021). A site's number counts its element's sites in the structure's order.", "The gradients are those of the magnetic state, whose order, uneven filling of the orbitals or slight distortion can give a site a gradient or an asymmetry that the structure's symmetry forbids. Where it makes a site's atoms differ, the largest is given. An NQR line leaves out the hyperfine field of that order, which would split it.", "Our tests had no ²H, and no ¹⁴N in a molecule. Where water or a CH₃, NH₃ or NH₄ group turns, a measured coupling is an average, and can be far smaller.", "The remaining notes are on the crystal's structure and ground state.", "In our tests on oxides, the gap in r²SCAN with a U missed measured ones by 0.5 eV on average, and was about as often too wide as too narrow.", "r²SCAN+U+rVV10 can choose the wrong magnetic order, or give one to a crystal that really has none."], "caution": "Some of these results are doubtful; see the notes after them.", "values": {"sites": {"N": {"Vzz_1e21_V_per_m2": -0.69, "asymmetry": 0.93, "isotope": "14N", "quadrupole_coupling_size_MHz": 0.341, "highest_NQR_line_MHz": 0.335}, "H1": {"Vzz_1e21_V_per_m2": 2.55, "asymmetry": 0.07, "isotope": "2H", "quadrupole_coupling_size_MHz": 0.176, "highest_NQR_line_MHz": 0.135}, "H2": {"Vzz_1e21_V_per_m2": 2.65, "asymmetry": 0.01, "isotope": "2H", "quadrupole_coupling_size_MHz": 0.183, "highest_NQR_line_MHz": 0.138}, "H3": {"Vzz_1e21_V_per_m2": 3.1, "asymmetry": 0.02, "isotope": "2H", "quadrupole_coupling_size_MHz": 0.214, "highest_NQR_line_MHz": 0.162}, "Fe": {"Vzz_1e21_V_per_m2": 16.4, "asymmetry": 0.01}, "C": {"Vzz_1e21_V_per_m2": 4.37, "asymmetry": 0.68}, "O": {"Vzz_1e21_V_per_m2": -11.3, "asymmetry": 0.74, "isotope": "17O", "quadrupole_coupling_size_MHz": 7.0, "highest_NQR_line_MHz": 1.93}, "Cl": {"Vzz_1e21_V_per_m2": -4.2, "asymmetry": 0.17, "Vzz_axis": "at 37° to the line to its nearest atom, an H", "isotope": "35Cl", "quadrupole_coupling_size_MHz": 8.29, "highest_NQR_line_MHz": 4.16}}}, "structure": {"cell": {"a": 7.842, "b": 11.04, "c": 6.912, "beta": 108.2}, "sites": [["N", "4e", 0, 0.3291, 0.25], ["H", "4e", 0, 0.6693, 0.25], ["H", "8f", 0.0182, 0.2757, 0.3779], ["H", "8f", 0.1089, 0.3843, 0.2675], ["Fe", "4a", 0, 0, 0], ["C", "4e", 0, 0.7686, 0.25], ["O", "8f", 0.0071, 0.1799, 0.59], ["Cl", "8f", 0.2326, 0.0466, 0.3324]], "relaxed_in": "r²SCAN+U+rVV10 (U = 2.5 eV on Fe)", "starting_structure": "a measured one from the Crystallography Open Database"}, "ground_state": {"method": "r²SCAN+U+rVV10", "program": "dft", "energy_above_hull_meV_per_atom": 47, "magnetic_order": "ferromagnetic", "kind_of_order_is_decided_in_this_method": false}, "notes_on_the_results": {"notes": ["By Löwdin's projections, Cl's p orbital along the axis of Vzz holds 1.94 electrons, and the two across it 1.87 each on average. These counts move charge from anions to cations, so they compare only between sites with like neighbours, and to about 0.03 electron. In our tests an imbalance of under 0.2 electron followed the gradient poorly.", "Where the asymmetry is near 1, Vzz's sign and axis say little.", "The remaining notes are on the crystal's structure and ground state.", "The magnetic order is undecided, since the lowest states are too close to rank with confidence.", "The electrons with a U may settle in several states, and this is the lowest that a search found in this cell."]}, "run_times": {"this_property": ["r²SCAN+U+rVV10 single point with electric field gradients (24 atoms, 160 k-points, spin-polarised): 33 s on 16 vCPUs (AMD EPYC).", "r²SCAN+U+rVV10 single point (24 atoms, 160 k-points, spin-polarised): 35 s on 16 vCPUs (AMD EPYC).", "Together these used 18 vCPU-minutes."]}}